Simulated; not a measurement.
{"formula": "Mo2Cr3B4", "space_group": "P2_1/c", "property": "plasma frequency and Fermi velocity", "method": {"name": "r²SCAN", "program": "The DFT code and BoltzTraP2 26.3.1", "known_error": "In our tests on 28 metals, its plasma frequencies missed the measured ones by 13% in the median and were mostly too high, most of all in the magnets Fe and FeSn, at 1.7 and 2.6 times the measured."}, "notes": ["BoltzTraP2 interpolated the bands from 9816 irreducible k-points. The sums over the Fermi surface are at 300 K, without spin–orbit coupling. The plasma frequency is Drude's, unscreened. All electrons are taken to have one mean free path λ, which isn't calculated. Correlations that make electrons heavier are left out.", "These are the figures of the magnetic order that is given, and can change much with that order.", "The remaining notes are on the crystal's structure and ground state.", "r²SCAN puts the magnetic metals Cr, Fe and Co too low in energy beside many of their compounds, so one that has been made can seem unstable, most of all where that element is among its competing phases."], "caution": "The crystal's structure or ground state is in some doubt; see the notes after the results.", "structure": {"cell": {"a": 5.646, "b": 5.679, "c": 5.584, "beta": 106.9}, "sites": [["Mo", "4e", 0.3036, 0.1715, 0.4148], ["Cr", "2a", 0, 0, 0], ["Cr", "4e", 0.2522, 0.6793, 0.2487], ["B", "4e", 0.0023, 0.1151, 0.616], ["B", "4e", 0.4244, 0.5342, 0.6184]], "relaxed_in": "r²SCAN", "starting_structure": "a guess, made by putting other elements into another crystal's structure, and relaxing or resizing it with learned potentials"}, "values": {"plasma_frequency_eV": 2.84, "rms_fermi_velocity_1e5_m_per_s": 2.26, "resistivity_times_mean_free_path_1e-16_ohm_m2": 14.8, "lowest_plasma_frequency_eV": 2.28, "highest_plasma_frequency_eV": 3.3, "resistivity_times_mean_free_path_along_best_axis_1e-16_ohm_m2": 11.1, "resistivity_times_mean_free_path_along_worst_axis_1e-16_ohm_m2": 22.5}, "ground_state": {"method": "r²SCAN", "program": "dft", "energy_above_hull_meV_per_atom": 11, "magnetic_order": "antiferromagnetic", "kind_of_order_is_decided_in_this_method": false}, "notes_on_the_results": {"notes": ["The plasma frequency is 3.30 eV along c, 2.85 along b and 2.28 normal to the bc plane, with a root mean square of 2.84. On their own k-mesh, these sums have 0.58 states per eV and atom at the Fermi level.", "The resistivity times λ is 11.1 × 10⁻¹⁶ Ω m² along c, 14.7 along b and 22.5 normal to the bc plane, with a harmonic mean of 14.8.", "The remaining notes are on the crystal's structure and ground state.", "The magnetic order is undecided, since the lowest states are too close to rank with confidence. DFT often gives a metal weak moments that the real one lacks, so this one's may not be real."]}, "run_times": {"this_property": ["r²SCAN single point with band energies, 57 runs (36 atoms, 270 k-points, spin-polarised): from 86 s (bands at 295 k-points) to 7.5 min (bands at 320 k-points) on 16 vCPUs, summing to 2.3 h.", "BoltzTraP2, band interpolation and Boltzmann transport, 4 runs (36 atoms, 34 bands): from 6 s (70 irreducible k-points) to 20 s (1,295 irreducible k-points) on 4 vCPUs (AMD EPYC), summing to 42 s.", "BoltzTraP2, band interpolation and Boltzmann transport, 2 runs (36 atoms, 34 bands): 46 s (3,546 irreducible k-points) and 4.4 min (9,816 irreducible k-points) on 32 vCPUs (AMD EPYC).", "Together these used 39 vCPU-hours."]}}